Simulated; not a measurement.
{"series": "The open step along [1-100] on Ti(0001)", "what_changes": "the terraces' width", "about": "These values are gathered from the members' own records, and the series may have further members that aren't given here. A pair of members is compared in the methods that have both. The methods disagree on it if two put it in opposite orders, each by more than any stated margin, and it's otherwise too close to tell if one is within that margin. Signs are counted likewise. A percentage is null where the mean size is within the margin. Agreement between methods doesn't show that they're right.", "quantities": [{"quantity": "the step's energy, in meV/Å", "methods_and_checks": ["Single points in VASP on PBEsol's structures, each stretched to the method's own bulk lattice, at 0 K and with no reconstruction. The slabs are about 18 Å thick, with 0.3 eV of smearing. The method missed our check against 13 measured step energies: r²SCAN+rVV10 was within 20% on Cu, Ag, Pt and Pb, but far off on TiN(111) and Nb(110). Its dipoles were 28% and 76% under two measured ones."], "members": [{"member": "2.9 Å, on (11-24)", "note": "In r²SCAN+rVV10, spin lowers the thinner slab by 142 meV for each period of step, so that method's values, which are without spin, aren't of its lowest state. The other methods weren't tried with spin.", "r²SCAN+rVV10": 134.3, "PBEsol": 133.9, "RPBE": 112.9, "LDA": 142.2}, {"member": "5.1 Å, on (11-27)", "r²SCAN+rVV10": 106.1, "PBEsol": 111.5, "RPBE": 96.2, "LDA": 116.3}, {"member": "6.5 Å, on (11-29)", "note": "In r²SCAN+rVV10, spin lowers the thinner slab by 187 meV for each period of step, so that method's values, which are without spin, aren't of its lowest state. The other methods weren't tried with spin.", "r²SCAN+rVV10": 97.0, "PBEsol": 102.9, "RPBE": 85.8, "LDA": 109.4}, {"member": "8.0 Å, on (1 1 -2 11)", "note": "In r²SCAN+rVV10, spin lowers the thinner slab by 255 meV for each period of step, so that method's values, which are without spin, aren't of its lowest state. The other methods weren't tried with spin.", "r²SCAN+rVV10": 90.0, "PBEsol": 97.6, "RPBE": 81.0, "LDA": 104.2}], "agreement": {"margin": 3.0, "all methods": {"on_each_member's_sign": {"agree": 4, "disagree": 0}, "on_each_pair's_order": {"agree": 6, "disagree": 0}}, "PBEsol against r²SCAN+rVV10": {"on_each_member's_sign": {"agree": 4, "disagree": 0}, "on_each_pair's_order": {"agree": 6, "disagree": 0}, "mean_difference": 4.62, "mean_absolute_difference_as_percent_of_the_mean_size": 4.5, "mean_absolute_difference_in_changes_between_members_as_percent_of_their_mean_size": 17.3}, "RPBE against r²SCAN+rVV10": {"on_each_member's_sign": {"agree": 4, "disagree": 0}, "on_each_pair's_order": {"agree": 6, "disagree": 0}, "mean_difference": -12.9, "mean_absolute_difference_as_percent_of_the_mean_size": 12.0, "mean_absolute_difference_in_changes_between_members_as_percent_of_their_mean_size": 27.1}, "LDA against r²SCAN+rVV10": {"on_each_member's_sign": {"agree": 4, "disagree": 0}, "on_each_pair's_order": {"agree": 6, "disagree": 0}, "mean_difference": 11.2, "mean_absolute_difference_as_percent_of_the_mean_size": 10.5, "mean_absolute_difference_in_changes_between_members_as_percent_of_their_mean_size": 14.9}}}, {"quantity": "the step's dipole, in debye for each period", "methods_and_checks": ["Single points in VASP on PBEsol's structures, each stretched to the method's own bulk lattice, at 0 K and with no reconstruction. The slabs are about 18 Å thick, with 0.3 eV of smearing. The method missed our check against 13 measured step energies: r²SCAN+rVV10 was within 20% on Cu, Ag, Pt and Pb, but far off on TiN(111) and Nb(110). Its dipoles were 28% and 76% under two measured ones."], "members": [{"member": "2.9 Å, on (11-24)", "note": "In r²SCAN+rVV10, spin lowers the thinner slab by 142 meV for each period of step, so that method's values, which are without spin, aren't of its lowest state. The other methods weren't tried with spin.", "PBEsol": 0.587, "RPBE": 0.593, "LDA": 0.557}, {"member": "5.1 Å, on (11-27)", "PBEsol": 0.672, "RPBE": 0.677, "LDA": 0.63}, {"member": "6.5 Å, on (11-29)", "note": "In r²SCAN+rVV10, spin lowers the thinner slab by 187 meV for each period of step, so that method's values, which are without spin, aren't of its lowest state. The other methods weren't tried with spin.", "PBEsol": 0.708, "RPBE": 0.712, "LDA": 0.668}, {"member": "8.0 Å, on (1 1 -2 11)", "note": "In r²SCAN+rVV10, spin lowers the thinner slab by 255 meV for each period of step, so that method's values, which are without spin, aren't of its lowest state. The other methods weren't tried with spin.", "PBEsol": 0.742, "RPBE": 0.745, "LDA": 0.701}]}]}